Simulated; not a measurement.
{"formula": "C4H12N2O8SeU", "space_group": "C2/m", "property": "effective masses", "method": {"name": "r²SCAN+rVV10 without spin–orbit coupling or phonons, as the bare bands' conductivity masses, averaged over each edge's carriers at 300 K", "program": "The DFT code and BoltzTraP2 26.3.1"}, "notes": ["A carrier's mass is the harmonic mean over directions.", "The distance to the next band is the least at one k-point, among the states within 0.1 eV of the edge.", "A density-of-states mass gives the effective density of states at 300 K, and can lie under the conductivity mass where a band isn't parabolic.", "Values are capped at 50 mₑ. A heavier mass is only rough, and the interpolation's noise can make it far too light.", "In reality an actinide's 5f bands are much changed by spin–orbit coupling and by correlation, which are left out, so the figures for any edge that is made of them are only a rough guide.", "Coordinates of k are in the reciprocal axes of the conventional cell.", "The remaining notes are on the crystal's structure and ground state.", "The gap in r²SCAN+rVV10 is typically 20 to 30% too narrow, by our tests.", "With spin–orbit coupling a gap in r²SCAN+rVV10 is usually too narrow, so it needn't be nearer the real one than the gap without."], "caution": "Some of these results are doubtful; see the notes after them.", "values": {"electron_mass_mₑ": "over 50", "electron_masses_by_direction_mₑ": {"along b": "over 50", "at 17° from the normal to the bc plane": "over 50", "at 17° from c": "over 50"}, "electron_density_of_states_mass_mₑ": 40, "effective_density_of_conduction_states_at_300_K_per_cm3": 6.3e+21, "conduction_bottom_at": "zone-boundary point k = (0.5, 0.5, −0.5)", "distance_to_the_next_conduction_band_eV": 0.0, "hole_mass_mₑ": 10, "hole_masses_by_direction_mₑ": {"along b": 5.9, "along c": 8.8, "normal to the bc plane": "over 50"}, "hole_density_of_states_mass_mₑ": 7.4, "effective_density_of_valence_states_at_300_K_per_cm3": 5.1e+20, "valence_top_at": "Γ", "distance_to_the_next_valence_band_eV": 0.13}, "structure": {"cell": {"a": 21.417, "b": 7.088, "c": 7.839, "beta": 95.9}, "sites": [["N", "4i", 0.0158, 0, 0.1994], ["N", "4i", 0.3839, 0, 0.1835], ["H", "4i", 0.3987, 0, 0.9206], ["H", "4i", 0.392, 0, 0.4549], ["H", "8j", 0.0481, 0.3735, 0.6402], ["H", "8j", 0.0449, 0.3731, 0.9406], ["H", "8j", 0.1264, 0.204, 0.82], ["H", "8j", 0.1837, 0.3293, 0.9568], ["H", "8j", 0.1871, 0.3326, 0.7294], ["U", "4i", 0.1514, 0, 0.3248], ["C", "4i", 0.4265, 0, 0.0448], ["C", "4i", 0.4229, 0, 0.3531], ["C", "8j", 0.1565, 0.3277, 0.8316], ["O", "4i", 0.04, 0, 0.8508], ["O", "4i", 0.1263, 0, 0.5353], ["O", "4i", 0.1771, 0, 0.1149], ["O", "4i", 0.2533, 0, 0.4483], ["O", "8j", 0.0466, 0.1522, 0.2268], ["O", "8j", 0.167, 0.3194, 0.3348], ["Se", "4i", 0.2815, 0, 0.6597]], "relaxed_in": "r²SCAN+rVV10", "starting_structure": "a measured one from the Crystallography Open Database"}, "ground_state": {"method": "r²SCAN+rVV10", "program": "dft", "energy_above_hull_meV_per_atom": 354, "magnetic_order": "none"}, "notes_on_the_results": {"notes": ["The conduction band comes within 0.02 eV of its bottom at Γ too.", "Electrons, whose edge lies at the zone-boundary point k = (0.5, 0.5, −0.5): 290 mₑ along b, 10000 at 17° from the normal to the bc plane and 27000 at 17° from c, with a harmonic mean of 840. Their band comes within 0.02 eV of that edge at Γ, where the gap counts as direct. Their density-of-states mass, with all bands and valleys, is 39.8 mₑ. Two bands meet at the edge, to within 5 meV.", "Holes, whose edge lies at Γ: 5.90 mₑ along b, 8.83 along c and 94 normal to the bc plane, with a harmonic mean of 10.2. Their density-of-states mass, with all bands and valleys, is 7.43 mₑ. At the edge's own wavevector, the next band lies 0.23 eV lower. Among the states within 0.1 eV of the edge, that vertical distance falls to about 0.13 eV.", "The remaining notes are on the crystal's structure and ground state.", "Its volume ends 6% smaller and its cell's c ends 6% shorter than in the measured structure from which it began. The calculation leaves out thermal and zero-point expansion."], "on_the_method": {"known_error": "We have no test on bands as narrow as its electrons' and holes', whose masses depend strongly on the functional, and whose real carriers often hop as small polarons."}}, "run_times": {"this_property": ["r²SCAN+rVV10 single point with band energies, 6 runs (56 atoms, 15 k-points): from 8 s (bands at 1 k-point) to 50 s (bands at 320 k-points) on 16 vCPUs (AMD EPYC), summing to 2.7 min.", "BoltzTraP2, band interpolation and Boltzmann transport (56 atoms, 13 bands, 294 irreducible k-points): 4 s on 4 vCPUs (Intel Xeon).", "Together these used 44 vCPU-minutes."]}}